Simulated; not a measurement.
{"formula": "Ti8IrAl2", "space_group": "Immm", "property": "Bader charges", "method": {"name": "r²SCAN, with Bader's analysis of the density", "program": "our DFT code", "known_error": "In our tests on over 100 crystals, our DFT code's and VASP's mean charges of an element differed by 0.01 e in the median, and by about 0.3 e at most, in perchlorates, where our DFT code's match a calculation with all the electrons."}, "notes": ["A Bader charge is not an oxidation state: in a salt it's usually smaller, and in an alloy it also counts how the atoms share the space.", "Our own script averages the atoms' charges, and gives any maximum of the density on a bond between two like atoms of a non-metal or metalloid to those atoms.", "Electrons between the atoms, as in an electride, count as an atom's unless the density has a maximum there.", "The values leave out spin–orbit coupling.", "The remaining notes are on the crystal's structure and ground state.", "r²SCAN can give a metal moments that are too large, or that the real one lacks, and can choose the wrong order."], "structure": {"cell": {"a": 4.516, "b": 6.167, "c": 13.308}, "sites": [["Ti", "4g", 0, 0.2691, 0], ["Ti", "4i", 0, 0, 0.1737], ["Ti", "8l", 0, 0.2306, 0.3614], ["Ir", "2b", 0, 0.5, 0.5], ["Al", "4j", 0.5, 0, 0.3121]], "relaxed_in": "r²SCAN", "starting_structure": "a calculated one from the Alexandria database"}, "values": {"mean_charges_e": {"Ti": 0.76, "Ir": -3.07, "Al": -1.5}, "mean_basin_volumes_Å3": {"Ti": 13.6, "Ir": 29.3, "Al": 23.5}}, "ground_state": {"method": "r²SCAN", "program": "our DFT code", "energy_above_hull_meV_per_atom": 77, "magnetic_order": "antiferromagnetic"}, "run_times": {"this_property": ["Our DFT code, r²SCAN single point with Bader charges (22 atoms, 240 k-points, spin-polarised): 3.2 min on 16 vCPUs (Intel Xeon)."]}}